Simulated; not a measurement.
{"fragment": "CH2C(O)CHC(CH)O", "formula": "C5H4O2", "covered_by": "O*, 6 in the cell, or 6.0 a nm²", "face": "Rh(111)", "about": "Part of a network of reactions for the thermal atomic layer deposition of Rh on itself. The slab was cut from the crystal at rev-vdW-DF2's lattice (a = 3.811 Å), and is 6.6 Å thick, with its lowest 50% of atoms held. In rev-vdW-DF2's tests of this slab with Cl, CO and an adatom, a finer k-mesh than the energies' moved an energy of adsorption by up to 0.01 eV (0.6%), a wider cell (where the site was the same) by 0.04 eV (2.1%), and more held layers by 0.06 eV (3.0%), where the percentages are of those energies' mean size. The clean slab has no moment in rev-vdW-DF2, but r²SCAN+rVV10 has a magnetic state that is 3 meV an atom lower, which isn't used.", "method": "Plane-wave PAW DFT in our DFT code. rev-vdW-DF2 made the structures and vibrations, from starts that learned potentials proposed, and r²SCAN+rVV10, optB88-vdW and RPBE are single points on those structures. optB88-vdW is close kin to rev-vdW-DF2, so their agreement shows little. RPBE has no dispersion, so it binds large fragments too weakly, to the slab and to each other. A star marks what is adsorbed. Energies are electronic, with no zero-point energy unless they say so. PET-MAD ran with D3 dispersion. The slab is Rh64, with its lowest 32 atoms held, in a cell of 1.01 nm² by 22.5 Å, with a dipole correction. Its k-mesh is 2×2 shifted for structures and 3×3 shifted for energies, which are extrapolated from a Gaussian smearing of 0.2 eV. Each energy had a search for lower electronic states. rev-vdW-DF2's also tested for a magnet, and the other methods have spin only where it found one. In a bond or a structure the slab's atoms are marked (s) and the layer's (l), and z is from the slab's highest atom under the layer alone. Atoms count as bonded within 1.22 times the sum of their covalent radii plus 0.1 Å, and hollows of different stacking aren't told apart. Wavenumbers are with the slab held still, so by the reduced mass the stretch of a bond to one of its atoms is too low, by up to about half where that atom is much the lighter. The layer is held still too, so the stretch of a heavy atom's bond to one of its light atoms can be several times too low. The layer's copies are spectators, and whatever the equation names is added to them. Every structure has that same count, which stay whole on the slab but are arranged anew, and its energy is taken against the layer alone, as its own search arranged it, which needn't be the lowest way. What is added can squeeze the spectators into the rest of a small cell, which can cost more than on a wide face at this coverage. Only a metal atom that is added, bare or in a complex, may bond to spectators, and not if one of its ligands is their like. Any other bond to one counts as another species, and so as another step. Whether such a layer would form, or last at a process's temperature, isn't tested here.", "the_layer_alone_in_rev-vdW-DF2": {"copies_by_their_bonds": {"O to 3 Rh": 6}}, "known_errors": ["Against 9 binding energies of H, O and small molecules on Ru, Rh and Ir, derived from measurements, the mean absolute error was 0.33 eV (29% of the mean size) in rev-vdW-DF2, 0.49 (43%) in r²SCAN+rVV10, 0.33 (29%) in optB88-vdW and 0.29 (25%) in RPBE. In rev-vdW-DF2, all of them were too strong. RPBE's error is mostly that of NH₃ and two alkanes, which it binds too weakly or not at all. In rev-vdW-DF2, 7 differences between them of over 0.2 eV (0.61 on average) were 25% off, and 100% had the right sign. So rev-vdW-DF2 missed our pass mark (0.2 eV and 25%, with differences under 50% off and 85% right in sign). Trends between faces are barely tested. No measured case had a halogen, a precursor or a large ligand, or was on Mo or a compound.", "That check is of clean faces. Among spectators only two values were checked, water's binding among O on Ru and CO's barrier to burning among O on Rh (with 0.44 of a layer, against the measured 0.5), and the mean absolute error was 0.18 eV (20% of the mean size) in rev-vdW-DF2, 0.33 (37%) in r²SCAN+rVV10, 0.18 (21%) in optB88-vdW and 0.27 (30%) in RPBE. These are too few for a pass.", "A lower arrangement may exist. A fragment that is no step's reactant has seldom had such a start.", "Of 161 random states and tops on covered faces, a search twice as long from another seed found one lower by over 0.1 eV for 29 (18%), by 1.12 eV at most, and only a higher one for 25. It found one for 1 of the 2 that had none.", "In 14 random cases with no spin in the narrower cells, VASP's r²SCAN+rVV10 gave the saddles' heights over their two ends within 0.008 eV of this program's on average (1.0% of their mean size), and 0.04 eV at worst."], "search": "The learned potential PET-MAD relaxed 56 starts, and then 32 changes to the lowest. Some were set aside, as it broke up (10 starts). Another learned potential relaxed the lowest again. DFT relaxed 5 of the proposed structures.", "reaction": "5 CH4(g) + 2 H2O(g) → CH2C(O)CHC(CH)O* + 10 H2(g)", "its_energy_eV": {"covered": {"rev-vdW-DF2": 6.57, "r²SCAN+rVV10": 7.1, "optB88-vdW": 6.51, "RPBE": 9.13, "range": "2.62 eV, 36% of their mean size (0.59 eV without RPBE)", "signs": "agree"}, "clean": {"rev-vdW-DF2": 5.54, "r²SCAN+rVV10": 6.03, "optB88-vdW": 5.47, "RPBE": 7.88}}, "rise_from_the_clean_face_eV": {"rev-vdW-DF2": 1.03, "r²SCAN+rVV10": 1.07, "optB88-vdW": 1.04, "RPBE": 1.25, "range": "0.22 eV, 20% of their mean size (0.04 eV without RPBE)", "signs": "agree"}, "in_rev-vdW-DF2": {"bonded": "C to 2 Rh; C to 1 Rh (×2); O to 1 Rh", "bonded_on_the_clean_face": "C to 2 Rh; C to 1 Rh (×2); O to 1 Rh", "bonds_to_the_slab_Å": {"C1–Rh(s)": [2.04, 2.05], "C5–Rh(s)": [2.1], "C8–Rh(s)": [2.14], "O11–Rh(s)": [2.04]}, "own_bonds_Å": {"C1–C3": 1.48, "C3–O4": 1.22, "C3–C5": 1.51, "C5–C7": 1.47, "C7–C8": 1.45, "C7–O11": 1.31}, "bader_charge_e": -0.49, "bader_charges_e": {"C1": -0.22, "C3": 0.98, "O4": -1.02, "C5": -0.12, "C7": 0.67, "C8": -0.11, "O11": -0.99}, "work_function_eV": {"the_layer_alone": 6.18, "with_it": 6.28}, "wavenumbers_cm-1": "40 121 131 198 294 307 353 377 397 438 470 561 612 637 689 747 814 851 892 899 958 997 1132 1169 1205 1255 1308 1419 1635 2957 3001 3006 3090", "to_the_nearest_spectators_Å": ["H2–O(l) 2.69", "C1–O(l) 2.88", "C1–O(l) 2.90"], "structure_Å": "C1 0.00 0.00 1.58; H2 -0.82 -0.48 2.13; C3 0.97 0.61 2.52; O4 0.81 0.53 3.72; C5 2.17 1.34 1.96; H6 3.12 0.95 2.36; C7 2.15 2.81 1.95; C8 0.93 3.58 2.03; H9 0.05 3.08 2.45; H10 1.08 4.61 2.38; O11 3.30 3.43 1.86; Rh(s) -0.57 1.17 -0.01; Rh(s) 0.76 -1.05 0.00; Rh(s) 2.17 1.21 -0.14; Rh(s) 0.79 3.59 -0.10; Rh(s) 3.45 3.50 -0.17; O(l) -2.03 -2.68 1.17; O(l) -1.90 2.12 1.16; O(l) 2.15 -1.89 1.16"}, "run_times": ["a search for a fragment's layers with the learned potential PET-MAD (84 atoms): 712 s on 16 vCPUs (AMD EPYC).", "anneals by molecular dynamics, and relaxations with a learned potential, and not DFT (70 atoms): 103 s on one shared H100.", "relaxations with a learned potential, and not DFT, 2 runs (70 to 81 atoms): 1 s each on one shared H100.", "rev-vdW-DF2 relaxation of a slab in our DFT code, 9 runs (70 to 81 atoms): 34 to 166 s each on 16 vCPUs (AMD EPYC, Intel Xeon).", "rev-vdW-DF2 single point on a slab in our DFT code, with a search for lower electronic states, 3 runs (70 to 81 atoms): 15 to 291 s each on 16 vCPUs (AMD EPYC).", "a search for a fragment's poses with the learned potential PET-MAD (75 atoms): 247 s on 16 vCPUs (AMD EPYC).", "a search for a fragment's poses among spectators with the learned potential PET-MAD (81 atoms): 330 s on 16 vCPUs (Intel Xeon).", "r²SCAN+rVV10 single point on a slab in our DFT code, with a search for lower electronic states, 2 runs (70 to 81 atoms): 150 to 326 s each on 16 vCPUs (AMD EPYC, Intel Xeon).", "optB88-vdW single point on a slab in our DFT code, with a search for lower electronic states, 2 runs (70 to 81 atoms): 49 to 65 s each on 16 vCPUs (AMD EPYC, Intel Xeon).", "RPBE single point on a slab in our DFT code, with a search for lower electronic states, 2 runs (70 to 81 atoms): 28 to 41 s each on 16 vCPUs (AMD EPYC, Intel Xeon).", "rev-vdW-DF2 force constants of an adsorbate by finite differences in our DFT code, 2 runs (81 atoms): 657 to 1,834 s each on 16 vCPUs (AMD EPYC, Intel Xeon)."]}